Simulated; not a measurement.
{"formula": "GaZr4N3", "space_group": "P6_3/mmc", "property": "shifts of the vibrations at Γ with pressure", "method": {"name": "harmonic modes at Γ, from force constants by perturbation theory in r²SCAN, in cells with 2% less and more volume, with the shape and atoms relaxed", "program": "The DFT code, with our own scripts for the modes and their slopes", "known_error": "In our only test on a metal, Sb, the slope was nearly twice the measured one, while in 14 insulators without moments, half of 62 measured slopes, all under 10 cm⁻¹ per GPa, were met within 0.4."}, "notes": ["A Grüneisen parameter is −d ln ν/d ln V, and a slope is that times the frequency over the bulk modulus, both at zero pressure and 0 K.", "In our tests, two codes' Grüneisen parameters differed by up to 0.15 for lines above 170 cm⁻¹, and mostly by up to 0.4 for those from 90 to 150, and none under 90 was compared. For a line near 90 cm⁻¹ that pressure softens fast, they were −5.9 and −4.4.", "In our tests on 20 non-magnetic metals in r²SCAN, 1.5 times the k-points along each axis changed the highest line's Grüneisen parameter by 3% or less in 18, and by 10 and 14% in the other two.", "The k-points can move a metal's low modes far: in our tests a denser mesh raised one by half in one metal, and made a large imaginary one real in another."], "caution": "Some of these results are doubtful; see the notes after them.", "structure": {"cell": {"a": 3.249, "c": 24.63}, "sites": [["Ga", "2c", "1/3", "2/3", 0.25], ["Zr", "4e", 0, 0, 0.159], ["Zr", "4f", "1/3", "2/3", 0.0553], ["N", "2a", 0, 0, 0], ["N", "4f", "1/3", "2/3", 0.6069]], "relaxed_in": "r²SCAN", "starting_structure": "a calculated one from the Open Quantum Materials Database"}, "values": {"highest_mode_slope_cm-1_per_GPa": 3.8, "highest_mode_gruneisen_parameter": 1.38, "least_gruneisen_parameter_of_modes_from_50_cm-1": 1.08, "modes": [{"frequency_cm-1": 51, "symmetry": "E2u", "allowed_in": "neither Raman nor infrared", "gruneisen_parameter": 2.1, "slope_cm-1_per_GPa": 0.5, "kinetic_energy_and_motion": "Zr 90%"}, {"frequency_cm-1": 64, "symmetry": "E2g", "allowed_in": "Raman", "gruneisen_parameter": 1.7, "slope_cm-1_per_GPa": 0.6, "kinetic_energy_and_motion": "Zr 53%, Ga 43%"}, {"frequency_cm-1": 78, "symmetry": "B2u", "allowed_in": "neither Raman nor infrared", "gruneisen_parameter": 2.3, "slope_cm-1_per_GPa": 0.9, "kinetic_energy_and_motion": "Zr 89%"}, {"frequency_cm-1": 99, "symmetry": "E1g", "allowed_in": "Raman", "gruneisen_parameter": 1.9, "slope_cm-1_per_GPa": 1.0, "kinetic_energy_and_motion": "Zr 94%"}, {"frequency_cm-1": 100, "symmetry": "E1u", "allowed_in": "infrared", "gruneisen_parameter": 2.7, "slope_cm-1_per_GPa": 1.4, "kinetic_energy_and_motion": "Ga 78%, Zr 20%"}, {"frequency_cm-1": 101, "symmetry": "B1g", "allowed_in": "neither Raman nor infrared", "gruneisen_parameter": 1.3, "slope_cm-1_per_GPa": 0.7, "kinetic_energy_and_motion": "Zr 62%, Ga 35%"}, {"frequency_cm-1": 114, "symmetry": "E2g", "allowed_in": "Raman", "gruneisen_parameter": 2.8, "slope_cm-1_per_GPa": 1.6, "kinetic_energy_and_motion": "Ga 56%, Zr 42%"}, {"frequency_cm-1": 142, "symmetry": "E1u", "allowed_in": "infrared", "gruneisen_parameter": 2.0, "slope_cm-1_per_GPa": 1.5, "kinetic_energy_and_motion": "Zr 92%"}, {"frequency_cm-1": 144, "symmetry": "E2u", "allowed_in": "neither Raman nor infrared", "gruneisen_parameter": 1.8, "slope_cm-1_per_GPa": 1.3, "kinetic_energy_and_motion": "Zr 99%"}, {"frequency_cm-1": 158, "symmetry": "A1g", "allowed_in": "Raman", "gruneisen_parameter": 1.7, "slope_cm-1_per_GPa": 1.4, "kinetic_energy_and_motion": "Zr 95%"}, {"frequency_cm-1": 160, "symmetry": "E2g", "allowed_in": "Raman", "gruneisen_parameter": 1.9, "slope_cm-1_per_GPa": 1.6, "kinetic_energy_and_motion": "Zr 99%"}, {"frequency_cm-1": 160, "symmetry": "E1g", "allowed_in": "Raman", "gruneisen_parameter": 1.9, "slope_cm-1_per_GPa": 1.6, "kinetic_energy_and_motion": "Zr 100%"}, {"frequency_cm-1": 184, "symmetry": "A2u", "allowed_in": "infrared", "gruneisen_parameter": 1.73, "slope_cm-1_per_GPa": 1.6, "kinetic_energy_and_motion": "Ga 52%, Zr 45%"}, {"frequency_cm-1": 227, "symmetry": "B1g", "allowed_in": "neither Raman nor infrared", "gruneisen_parameter": 2.06, "slope_cm-1_per_GPa": 2.4, "kinetic_energy_and_motion": "Ga 52%, Zr 45%"}, {"frequency_cm-1": 239, "symmetry": "B2u", "allowed_in": "neither Raman nor infrared", "gruneisen_parameter": 1.43, "slope_cm-1_per_GPa": 1.8, "kinetic_energy_and_motion": "Zr 99%"}, {"frequency_cm-1": 265, "symmetry": "A2u", "allowed_in": "infrared", "gruneisen_parameter": 2.07, "slope_cm-1_per_GPa": 2.8, "kinetic_energy_and_motion": "Zr 67%, Ga 33%"}, {"frequency_cm-1": 275, "symmetry": "A1g", "allowed_in": "Raman", "gruneisen_parameter": 1.08, "slope_cm-1_per_GPa": 1.6, "kinetic_energy_and_motion": "Zr 100%"}, {"frequency_cm-1": 284, "symmetry": "B1g", "allowed_in": "neither Raman nor infrared", "gruneisen_parameter": 1.56, "slope_cm-1_per_GPa": 2.3, "kinetic_energy_and_motion": "Zr 87%"}, {"frequency_cm-1": 451, "symmetry": "E2u", "allowed_in": "neither Raman nor infrared", "gruneisen_parameter": 1.74, "slope_cm-1_per_GPa": 4.1, "kinetic_energy_and_motion": "N 94%; stretches Zr–N"}, {"frequency_cm-1": 451, "symmetry": "E1u", "allowed_in": "infrared", "gruneisen_parameter": 1.74, "slope_cm-1_per_GPa": 4.1, "kinetic_energy_and_motion": "N 94%; stretches Zr–N"}, {"frequency_cm-1": 468, "symmetry": "A1g", "allowed_in": "Raman", "gruneisen_parameter": 1.62, "slope_cm-1_per_GPa": 3.9, "kinetic_energy_and_motion": "N 95%; stretches Zr–N"}, {"frequency_cm-1": 474, "symmetry": "A2u", "allowed_in": "infrared", "gruneisen_parameter": 1.51, "slope_cm-1_per_GPa": 3.7, "kinetic_energy_and_motion": "N 96%; stretches Zr–N"}, {"frequency_cm-1": 474, "symmetry": "B2u", "allowed_in": "neither Raman nor infrared", "gruneisen_parameter": 1.53, "slope_cm-1_per_GPa": 3.8, "kinetic_energy_and_motion": "N 94%; stretches Zr–N"}, {"frequency_cm-1": 477, "symmetry": "B1g", "allowed_in": "neither Raman nor infrared", "gruneisen_parameter": 1.68, "slope_cm-1_per_GPa": 4.2, "kinetic_energy_and_motion": "N 94%; stretches Zr–N"}, {"frequency_cm-1": 499, "symmetry": "A2u", "allowed_in": "infrared", "gruneisen_parameter": 1.5, "slope_cm-1_per_GPa": 3.9, "kinetic_energy_and_motion": "N 92%; stretches Zr–N"}, {"frequency_cm-1": 506, "symmetry": "B2u", "allowed_in": "neither Raman nor infrared", "gruneisen_parameter": 1.49, "slope_cm-1_per_GPa": 3.9, "kinetic_energy_and_motion": "N 94%; stretches Zr–N"}, {"frequency_cm-1": 519, "symmetry": "E2u", "allowed_in": "neither Raman nor infrared", "gruneisen_parameter": 1.39, "slope_cm-1_per_GPa": 3.8, "kinetic_energy_and_motion": "N 95%; stretches Zr–N"}, {"frequency_cm-1": 519, "symmetry": "E1u", "allowed_in": "infrared", "gruneisen_parameter": 1.4, "slope_cm-1_per_GPa": 3.8, "kinetic_energy_and_motion": "N 94%; stretches Zr–N"}, {"frequency_cm-1": 530, "symmetry": "E1g", "allowed_in": "Raman", "gruneisen_parameter": 1.39, "slope_cm-1_per_GPa": 3.8, "kinetic_energy_and_motion": "N 94%; stretches Zr–N"}, {"frequency_cm-1": 530, "symmetry": "E2g", "allowed_in": "Raman", "gruneisen_parameter": 1.38, "slope_cm-1_per_GPa": 3.8, "kinetic_energy_and_motion": "N 94%; stretches Zr–N"}], "bulk_modulus_GPa": 193, "percent_change_of_axes_for_1_percent_of_volume": {"a": 0.31, "c": 0.38}}, "ground_state": {"method": "r²SCAN", "program": "dft", "energy_above_hull_meV_per_atom": 33, "magnetic_order": "none"}, "notes_on_the_results": {"notes": ["If it's really a metal, free electrons largely hide the infrared lines.", "A separate calculation of its harmonic spectrum, by frozen waves, found no imaginary mode at its own wavevectors."]}, "run_times": {"this_property": ["r²SCAN relaxation in a fixed cell, 5 runs (16 atoms, 450 k-points): from 7 s (1 step) to 36 s (3 steps) on 16 vCPUs, summing to 98 s.", "r²SCAN DFPT Γ-point phonons with their ground state, 3 runs (16 atoms, 450 k-points): 18 to 30 min each on 16 vCPUs (Intel Xeon), summing to 76 min.", "Together these used 21 vCPU-hours."]}}